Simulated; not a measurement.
{"material": "Ag(111) on MoSi₂(110) (molybdenum disilicide structure)", "family": "metal films on silicides and a germanide", "design": {"metal": "Ag(111)", "substrate": "MoSi2(110)"}, "interface": "Ag(111) on MoSi₂(110) (molybdenum disilicide structure)", "metal_structure": "fcc", "model": "A clean film on a clean face, at 0 K. It is strained to a common cell with at least six of its atoms to a layer, and never to a smaller one or a multiple of that, even where the two lattices match, so it usually meets the face at many different sites. The work of adhesion is the work to part them, or twice the metal's surface energy if that is less. The contact angle follows from it by the Young–Dupré equation.", "method": "r²SCAN+rVV10 with PAW at 450 eV, in the DFT code. The learned potential PET-MAD searched for the face's reconstruction and the film's placing, and DFT relaxed the lowest that it found, with the ceramic's lower half held and the film's outer layers rigid. There is no dipole correction. Each material's crystal and surface energy, and an insulator's band edges, were calculated once beforehand, and aren't among this design's timed runs.", "check_against_measurements": {"summary": "No measurement of wetting was found for these crystals, so the values are unchecked. On insulating oxides and halides, the same method's changes were 0.73 J/m² off, against 0.84 for predicting none.", "properties": {}}, "known_limit": "The work to part is the strained film's, while the metal's surface energy is the unstrained one. The contact angle, the cap on the work of adhesion and any interface energy therefore mix the two, and may be biased where the strain changes the film's area by over 5%, as it does in this cell. The size of that bias wasn't calculated.", "work_of_adhesion_J_per_m2": 2.16, "work_to_part_J_per_m2": 2.16, "work_to_part_before_sides_relax_J_per_m2": 2.22, "work_to_part_by_PET_MAD_J_per_m2": 1.88, "given_back_as_sides_relax_J_per_m2": {"film": 0.03, "ceramic": 0.03}, "contact_angle_degrees": 42, "metal_surface_energy_J_per_m2": 1.24, "ceramic_surface_energy_mean_of_both_faces_J_per_m2": 2.56, "first_layer_above_highest_ceramic_atom_angstrom": 2.38, "first_layer_to_nearest_ceramic_atom": {"Ag–Mo": {"least_angstrom": 2.74, "mean_angstrom": 3.01, "film_atoms": 7, "film_atoms_near_the_least": 4, "near_means_within_angstrom": 0.35}, "Ag–Si": {"least_angstrom": 2.55, "mean_angstrom": 2.76, "film_atoms": 7, "film_atoms_near_the_least": 6, "near_means_within_angstrom": 0.35}}, "in_the_top_angstrom_of_a_cell_of_the_bare_face": "2 Si and 1 Mo", "area_angstrom2": 53.0, "film_principal_strains": [0.027, 0.0245], "angle_as_laid_between_film_shortest_in_plane_bond_and_face_shortest_repeat_degrees": 10.9, "k_mesh": [4, 4, 1], "crystals": ["MoSi₂ is indexed in I4/mmm, with a = 3.197 Å, c = 7.811 Å, as DFT relaxed it. It started from the Crystallography Open Database's entry 1010282, which PET-MAD relaxed first."], "structure_relaxed_by_PET_MAD": {"cell_angstrom": [[6.761, 3.913, 0.0], [-6.777, 3.913, 0.0], [0.0, 0.0, 27.275]], "elements": ["Mo", "Mo", "Mo", "Si", "Si", "Si", "Si", "Si", "Si", "Mo", "Mo", "Mo", "Si", "Si", "Si", "Si", "Si", "Si", "Mo", "Mo", "Mo", "Si", "Si", "Si", "Si", "Si", "Si", "Mo", "Mo", "Mo", "Si", "Si", "Si", "Si", "Si", "Si", "Ag", "Ag", "Ag", "Ag", "Ag", "Ag", "Ag", "Ag", "Ag", "Ag", "Ag", "Ag", "Ag", "Ag", "Ag", "Ag", "Ag", "Ag", "Ag", "Ag", "Ag", "Ag", "Ag", "Ag", "Ag", "Ag", "Ag", "Ag"], "positions_angstrom": [[1.118, 5.869, 5.577], [-3.395, 5.869, 5.577], [-1.13, 1.956, 5.577], [-3.375, 3.269, 5.5], [-1.127, 7.182, 5.5], [1.137, 3.269, 5.5], [-1.153, 4.557, 5.5], [1.112, 0.644, 5.5], [3.36, 4.557, 5.5], [-2.264, 3.913, 7.746], [0.0, 0.0, 7.746], [2.248, 3.913, 7.746], [0.002, 5.224, 7.746], [2.266, 1.312, 7.746], [-2.246, 1.312, 7.746], [2.23, 6.514, 7.746], [4.494, 2.601, 7.746], [-0.018, 2.601, 7.746], [1.114, 5.878, 10.007], [3.38, 1.952, 10.01], [-1.136, 1.957, 9.993], [-3.378, 3.276, 10.026], [5.645, 3.266, 10.017], [1.138, 3.272, 10.001], [-1.152, 4.565, 10.02], [1.116, 0.644, 10.029], [3.355, 4.558, 10.004], [-2.242, 3.925, 12.232], [-0.034, 7.822, 12.217], [2.239, 3.912, 12.184], [0.019, 5.206, 12.258], [-4.515, 5.222, 12.308], [-2.279, 1.319, 12.198], [2.246, 6.528, 12.279], [4.48, 2.641, 12.271], [0.012, 2.576, 12.189], [1.074, 8.248, 14.825], [-0.898, 6.02, 14.637], [3.934, 7.667, 14.913], [-1.78, 8.837, 14.709], [3.003, 10.44, 14.705], [-4.743, 9.371, 14.715], [0.08, 11.101, 14.663], [2.664, 8.825, 17.132], [0.742, 6.556, 17.078], [5.61, 8.272, 17.083], [-0.239, 9.396, 17.088], [-2.144, 7.129, 17.05], [-3.144, 9.88, 17.109], [1.702, 11.588, 17.035], [4.286, 9.365, 19.422], [2.356, 7.129, 19.422], [0.427, 4.893, 19.422], [1.383, 9.924, 19.422], [-0.546, 7.688, 19.422], [-1.519, 10.483, 19.422], [-3.448, 8.247, 19.422], [1.065, 8.247, 21.775], [-0.865, 6.011, 21.775], [3.967, 7.688, 21.775], [-1.838, 8.806, 21.775], [2.994, 10.483, 21.775], [-4.74, 9.365, 21.775], [0.092, 11.042, 21.775]]}, "structure_relaxed_by_DFT": {"cell_angstrom": [[6.761, 3.913, 0.0], [-6.777, 3.913, 0.0], [0.0, 0.0, 27.275]], "elements": ["Mo", "Mo", "Mo", "Si", "Si", "Si", "Si", "Si", "Si", "Mo", "Mo", "Mo", "Si", "Si", "Si", "Si", "Si", "Si", "Mo", "Mo", "Mo", "Si", "Si", "Si", "Si", "Si", "Si", "Mo", "Mo", "Mo", "Si", "Si", "Si", "Si", "Si", "Si", "Ag", "Ag", "Ag", "Ag", "Ag", "Ag", "Ag", "Ag", "Ag", "Ag", "Ag", "Ag", "Ag", "Ag", "Ag", "Ag", "Ag", "Ag", "Ag", "Ag", "Ag", "Ag", "Ag", "Ag", "Ag", "Ag", "Ag", "Ag"], "positions_angstrom": [[1.118, 5.869, 5.577], [-3.395, 5.869, 5.577], [-1.13, 1.956, 5.577], [-3.375, 3.269, 5.5], [-1.127, 7.182, 5.5], [1.137, 3.269, 5.5], [-1.153, 4.557, 5.5], [1.112, 0.644, 5.5], [3.36, 4.557, 5.5], [-2.264, 3.913, 7.746], [0.0, 0.0, 7.746], [2.248, 3.913, 7.746], [0.002, 5.224, 7.746], [2.266, 1.312, 7.746], [-2.246, 1.312, 7.746], [2.23, 6.514, 7.746], [4.494, 2.601, 7.746], [-0.018, 2.601, 7.746], [1.114, 5.874, 9.991], [3.38, 1.951, 9.996], [-1.136, 1.956, 9.979], [-3.378, 3.272, 10.029], [5.643, 3.262, 10.02], [1.135, 3.269, 10.004], [-1.152, 4.561, 10.024], [1.114, 0.641, 10.028], [3.353, 4.554, 10.002], [-2.238, 3.912, 12.222], [-0.042, 7.826, 12.207], [2.235, 3.908, 12.182], [0.029, 5.2, 12.257], [-4.512, 5.222, 12.329], [-2.283, 1.321, 12.192], [2.227, 6.528, 12.29], [4.469, 2.636, 12.286], [0.012, 2.556, 12.192], [1.089, 8.243, 14.79], [-0.881, 6.019, 14.588], [3.952, 7.667, 14.897], [-1.766, 8.846, 14.669], [3.008, 10.44, 14.66], [-4.739, 9.356, 14.69], [0.084, 11.091, 14.648], [2.664, 8.826, 17.061], [0.75, 6.551, 17.004], [5.621, 8.272, 17.01], [-0.238, 9.388, 17.018], [-2.135, 7.117, 16.968], [-3.14, 9.867, 17.036], [1.709, 11.574, 16.966], [4.294, 9.372, 19.296], [2.364, 7.136, 19.296], [0.435, 4.9, 19.296], [1.391, 9.93, 19.296], [-0.538, 7.695, 19.296], [-1.511, 10.49, 19.296], [-3.44, 8.254, 19.296], [1.073, 8.254, 21.648], [-0.857, 6.018, 21.648], [3.975, 7.695, 21.648], [-1.83, 8.812, 21.648], [3.002, 10.489, 21.648], [-4.732, 9.372, 21.648], [0.1, 11.048, 21.648]]}, "run_times": ["search of a film's placings with PET-MAD (64 atoms): 45 s on 16 vCPUs (Intel Xeon).", "r²SCAN+rVV10 relaxation of a slab, 5 runs (28 to 64 atoms): 56 to 178 s each on 16 vCPUs (AMD EPYC, Intel Xeon)."]}